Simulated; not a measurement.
{"formula": "Tl2Co3ScF12", "space_group": "C2/m", "property": "magnetic ground state among collinear orders", "method": {"name": "r²SCAN+U (U = 2.3 eV on Co)", "program": "dft", "known_error": "On oxides and halides with a U in our tests, it told rightly whether a magnet has a net moment or is an antiferromagnet in 158 of 184, missed measured ordered moments by 0.3 μB on average, and gave an order to 10 of 11 that really have none. Its competing phases and elements may have used any of our builds. Put on one zero, their energies agreed within 0.13 meV per atom in nine of ten, but about one magnetic run in fifty ended in another state."}, "notes": ["The moments are spins alone, and a site's is that within a sphere whose radius is about 0.4 of its atom's shortest bond.", "A label such as Co2 counts that element's sites, in the structure's order.", "The values with spin–orbit coupling rest on a further run, with no atom moved and the spins started along c. All the others leave it out.", "The polarisation is averaged over about 0.1 eV.", "Moments that are too large can reverse the polarisation's sign, as they do in iron.", "With a U, an order of the d orbitals can distort a crystal far more than it really does."], "caution": "Some of these results are doubtful; see the notes after them.", "structure": {"cell": {"a": 12.771, "b": 7.331, "c": 7.504, "beta": 124.54}, "sites": [["Tl", "4i", 0.3452, 0, 0.6938], ["Co", "2a", 0, 0, 0], ["Co", "4e", 0.25, 0.25, 0], ["Sc", "2c", 0, 0, 0.5], ["F", "4i", 0.0669, 0, 0.3132], ["F", "4i", 0.3142, 0, 0.0488], ["F", "8j", 0.1216, 0.1966, 0.0621], ["F", "8j", 0.1331, 0.1898, 0.6815]], "relaxed_in": "r²SCAN+U (U = 2.3 eV on Co)", "starting_structure": "a calculated one from the Alexandria database"}, "values": {"magnetic_order": "ferrimagnetic", "kind_of_order_is_decided_in_this_method": false, "net_moment_μB_per_formula_unit": 3.24, "magnetisation_T": 0.13, "site_moments_μB": {"Co2": 2.81, "Co1": -2.85, "F4": 0.04, "F1": -0.04, "F2": 0.11}, "spin_polarisation_at_fermi_level_percent": 11, "with_spin_orbit": {"sizes_of_spin_moments_μB": {"Co": 2.82}, "net_spin_moment_μB_per_formula_unit": 3.25}, "without_it_on_the_same_k_points": {"sizes_of_spin_moments_μB": {"Co": 2.83}, "net_spin_moment_μB_per_formula_unit": 3.26}, "list_of_orders": [{"order": "spins opposed in none of the Co2–Co2 pairs at 3.66 Å, all of the Co1–Co2 pairs at 3.68 Å and all of the Co2–Co2 pairs at 6.53 Å", "energy_meV_per_magnetic_atom": -9.1}, {"order": "the ground state's order (spins opposed in none of the Co2–Co2 pairs at 3.66 Å, all of the Co1–Co2 pairs at 3.68 Å and none of the Co2–Co2 pairs at 6.53 Å)", "energy_meV_per_magnetic_atom": -8.1}, {"order": "spins opposed in none of the Co2–Co2 pairs at 3.66 Å, half of the Co1–Co2 pairs at 3.68 Å and none of the Co2–Co2 pairs at 6.53 Å", "energy_meV_per_magnetic_atom": -3.2}, {"order": "parallel spins", "energy_meV_per_magnetic_atom": 0}, {"order": "spins opposed in all of the Co2–Co2 pairs at 3.66 Å, half of the Co1–Co2 pairs at 3.68 Å and none of the Co2–Co2 pairs at 6.53 Å", "energy_meV_per_magnetic_atom": 3.9}]}, "ground_state": {"method": "r²SCAN+U", "program": "dft", "energy_above_hull_meV_per_atom": 50}, "notes_on_the_results": {"notes": ["By their coarse meshes of k-points, the list's energies can be several meV off.", "The crystal's relaxation moved far from the starting structure.", "The crystal's relaxation began in space group R-3m with 18 atoms in the primitive cell, and didn't keep that symmetry.", "The magnetic order is undecided, since the lowest states are too close to rank with confidence. One of them has opposed spins and no net moment, and the values are for another. Spins are parallel out to 3.67 Å, and opposed in all of the Co1–Co2 pairs at 3.68 Å.", "This is the lowest state found from 11 collinear starts. The list's distances and energies, per Co, are from rougher runs with fewer k-points, on the structure relaxed from parallel spins. With the two compared states relaxed and with the full k-points, this state lies 9.0 meV per Co below parallel spins. The list leaves out further states, from −2.7 up.", "The electrons with a U may settle in several states, and this is the lowest that a search found in this cell. The orbitals with a U have less symmetry than the starting structure, and the atoms were free to follow. A run that starts from free atoms' orbitals, with high parallel spins, ends instead in another metallic state. That lies 5 meV per atom above the lowest state that a search of the orbitals finds, with both on a starting guess that a learned potential had relaxed and DFT hadn't.", "The ground state's Fermi level lies about 0.4 eV above a gap of about 0.5 eV, with 2 electrons between them for every 18 atoms, and about 0.1 eV below a gap of about 2.7 eV, with 1 hole between them for every 18 atoms. It isn't a half-metal: the majority spin has a gap of 2.69 eV, but the Fermi level lies 0.07 eV below it.", "The crystal comes out as a metal with its U, which suits insulators: a U favours moments, and an order of charges or orbitals that would open a gap can be missed."]}}